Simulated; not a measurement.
{"formula": "Ca12Bi4PN3", "space_group": "Im-3m", "property": "band gap", "method": {"name": "HSE06, without phonons or spin–orbit coupling, but for the values that name the coupling", "program": "dft", "known_error": "In our tests on 56 compounds of Tl, Pb or Bi, HSE06 without spin–orbit coupling missed the measured gap by 0.5 eV on average, and was usually too wide."}, "notes": ["Whether the gap is direct is left open, since the calculated cell is nearly 4 copies of a smaller one, whose bands it folds together.", "The change that spin–orbit coupling makes to the gap is from HSE06 made self-consistent with it.", "The gap with the coupling is the one to compare with measurement.", "In our tests on 16 gaps under 4 eV, HSE06 with the coupling was 0.2 eV narrower than measured on average, and it can be 1 eV narrower in an ionic crystal.", "The remaining notes are on the crystal's structure and ground state.", "The ground state's two gaps alone don't show whether spin–orbit coupling has inverted the bands."], "caution": "Some of these results are doubtful; see the notes after them.", "structure": {"cell": {"a": 9.985}, "sites": [["Ca", "12d", 0.25, 0, 0.5], ["Ca", "12e", 0.2666, 0, 0], ["Bi", "8c", 0.25, 0.25, 0.25], ["P", "2a", 0, 0, 0], ["N", "6b", 0, 0.5, 0.5]], "relaxed_in": "r²SCAN+rVV10", "starting_structure": "a calculated one from the Alexandria database"}, "values": {"band_gap_eV": 0.92, "gap_type": null, "least_direct_gap_eV": null, "band_gap_with_spin_orbit_eV": 0.52}, "ground_state": {"method": "r²SCAN+rVV10", "program": "dft", "energy_above_hull_meV_per_atom": 30, "band_gap_eV": 0.64, "band_gap_with_spin_orbit_eV": 0.3, "magnetic_order": "none"}, "notes_on_the_results": {"notes": ["In so narrow a gap the coupling may have inverted the bands, which this calculation doesn't check."]}, "run_times": {"this_property": ["HSE06 single point, 3 runs (20 atoms): from 12 s (2×2×2 k-mesh) to 41 s (32 k-points) on 16 vCPUs (AMD EPYC), summing to 71 s.", "HSE06+SOC single point (20 atoms, 3×3×3 k-mesh): 86 s on 32 vCPUs (AMD EPYC).", "Together these used 65 vCPU-minutes."]}}